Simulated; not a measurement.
{"formula": "Rb3LiSc2Cl9", "space_group": "P-3m1", "property": "Bader charges", "method": {"name": "r²SCAN+rVV10, with Bader's analysis of the density", "program": "our DFT code", "known_error": "In our tests on over 100 crystals, our DFT code's and VASP's mean charges of an element differed by 0.01 e in the median, and by about 0.3 e at most, in perchlorates, where our DFT code's match a calculation with all the electrons."}, "notes": ["A Bader charge is not an oxidation state: in a salt it's usually smaller, and in an alloy it also counts how the atoms share the space.", "Our own script averages the atoms' charges, and gives any maximum of the density on a bond between two like atoms of a non-metal or metalloid to those atoms.", "Electrons between the atoms, as in an electride, count as an atom's unless the density has a maximum there.", "The remaining notes are on the crystal's structure and ground state.", "Without a U, r²SCAN+rVV10 can turn an insulating oxide or halide with moments into a metal.", "r²SCAN+rVV10 can give a metal moments that are too large, or that the real one lacks, and can choose the wrong order."], "caution": "The crystal's structure or ground state is in some doubt; see the notes after the results.", "structure": {"cell": {"a": 7.133, "c": 8.693}, "sites": [["Rb", "1a", 0, 0, 0], ["Rb", "2d", "1/3", "2/3", 0.3453], ["Li", "1b", 0, 0, 0.5], ["Sc", "2d", "1/3", "2/3", 0.8267], ["Cl", "3e", 0.5, 0, 0], ["Cl", "6i", 0.166, 0.834, 0.6695]], "relaxed_in": "r²SCAN+rVV10", "starting_structure": "a calculated one from the Alexandria database"}, "values": {"mean_charges_e": {"Rb": 0.88, "Li": 0.92, "Sc": 1.83, "Cl": -0.8}, "mean_basin_volumes_Å3": {"Rb": 27.6, "Li": 3.6, "Sc": 10.4, "Cl": 30.7}}, "ground_state": {"method": "r²SCAN+rVV10", "program": "our DFT code", "energy_above_hull_meV_per_atom": 17, "magnetic_order": "ferromagnetic", "kind_of_order_is_decided_in_this_method": false}, "notes_on_the_results": {"notes": ["The remaining notes are on the crystal's structure and ground state.", "The magnetic order is undecided, since the lowest states are too close to rank with confidence.", "The Sc ions lie on a symmetry axis and, by a rough count from the net moment, may have their d level partly filled. Uniform strains that split it led to no clearly lower state, but no run started from a Jahn–Teller distortion that alternates from ion to ion. So r²SCAN+rVV10 could have missed a gap that needs such a distortion, or an order of the orbitals or charges.", "The ground state's Fermi level lies about 0.4 eV above a gap of about 4.0 eV, with 1 electron between them for every 15 atoms."]}, "run_times": {"this_property": ["Our DFT code, r²SCAN+rVV10 single point with Bader charges (15 atoms, 288 k-points, spin-polarised): 75 s on 16 vCPUs (Intel Xeon)."]}}